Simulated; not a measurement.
{"material": "amorphous Ge₄₄As₂₄Se₃₂", "nominal_atomic_percent": {"As": 24.0, "Ge": 44.0, "Se": 32.0}, "how_its_cells_were_made": "A learned potential (a NEP) cooled 6 melts of about 100 atoms (starting temperature 1200 K) at 0.7 K/ps, under 0.3 GPa, and another, PET-MAD, annealed them. VASP, in r²SCAN+rVV10 without spin, then relaxed each glass's atoms and volume at 0 K. The melts were cooled under a load, which was chosen to bring six trial glasses near their measured densities. So fast a quench leaves more disorder than a real glass has, and the composition may really crystallise or unmix.", "cells": 6, "density": {"method": "The volume that VASP's r²SCAN+rVV10 gave after the learned potential's quench.", "known_error": "It was about 4% under the measured density in 32 chalcogenide glasses and films.", "g_per_cm3": 4.85}, "thermal_conductivity": {"method": "Calculated by the harmonic theory of Allen and Feldman, in r²SCAN+rVV10 without spin, by our plane-wave PAW DFT code. That relaxed each cell's atoms again at its volume, to 0.003 eV/Å, and found its force constants by perturbation theory, at 300 eV and Γ. They were interpolated to 4×4×4 wavevectors, with the long-ranged forces of the Born charges. Those forces are left out in cells 2, 4 and 5, where the filled and empty levels at that k-point, which may be a defect's, lie within 0.5 eV, and the levels there are smeared by 0.05 eV. A mode's diffusivity sums its couplings to the others by the heat flux, and we gave that sum's delta function a Gaussian's standard deviation of 0.46 to 0.49 meV, which is four spacings of the lower half of the modes. The modes have Bose–Einstein statistics, and the structure is frozen at every temperature. Anharmonicity, the long free paths of sound waves, any electrons' heat and a film's interfaces are left out.", "known_error": "It usually reads low, and it failed its check on changes. For about 35 chalcogenide glasses and films at room temperature, it gave a median of about 0.75 of the measured value, and 0.6 to 1.15 for eight in ten. Most bulk selenides read about 0.7, as did Ge₂Sb₂Te₅, the best-measured film, while one laboratory's films and two Te-rich glasses mostly read high. It followed the changes among bulk Ge–Ga–Se glasses, but among like tellurides it did worse than assuming none. Other temperatures are unchecked, and many such glasses soften or crystallise below 600 K.", "numerical_tests": "In tests on about ten chalcogenide cells, another k-point moved the value at 300 K by up to 4%, and the recommended 500 eV by about 1% at most. Leaving out the Born charges' forces lowered it by 2 to 6%. VASP's force constants, with our own sum, gave 7% more in one cell. Twice the atoms moved GeSe₂'s by −1 ± 3%.", "at_300_k_w_per_m_k": 0.219, "its_standard_error_over_the_cells": 0.003, "by_cell_at_300_k_w_per_m_k": {"1": 0.215, "2": 0.215, "3": 0.216, "4": 0.228, "5": 0.229, "6": 0.21}, "thermal_diffusivity_at_300_k_mm2_per_s": 0.144, "by_temperature_w_per_m_k": {"100 K": 0.191, "150 K": 0.207, "200 K": 0.213, "250 K": 0.217, "300 K": 0.219, "400 K": 0.221, "500 K": 0.222, "600 K": 0.222}}, "minimum_thermal_conductivity": {"method": "Cahill and Pohl's formula, for comparison, with the speeds of sound from Voigt's averages of VASP's r²SCAN+rVV10 elastic constants. For those a learned potential proposed how the ions follow a strain.", "known_error": "It reads high. For about 35 chalcogenides, the value at 300 K was a median 1.3 times the measured one, and 1.1 to 2.1 for eight in ten. Such cells' Young's moduli average about 14% under the measured ones, so the speeds are probably a little low.", "longitudinal_and_transverse_speeds_km_per_s": [3.13, 1.77], "at_300_k_w_per_m_k": 0.41, "at_high_temperature_w_per_m_k": 0.43}, "thermodynamics": {"method": "Our harmonic sums over the same r²SCAN+rVV10 modes of our DFT code, at constant volume.", "known_error": "They weren't checked against measurements. They leave out anharmonicity, expansion, the glass transition and the configurational entropy.", "heat_capacity_j_per_g_k": {"100 K": 0.222, "150 K": 0.27, "200 K": 0.294, "250 K": 0.306, "300 K": 0.314, "400 K": 0.321, "500 K": 0.325, "600 K": 0.327}, "vibrational_entropy_at_300_k_j_per_k_and_mole_of_atoms": 38.0, "zero_point_energy_mev_per_atom": 28.5}, "vibrations": {"method": "Our sums over the same harmonic r²SCAN+rVV10 modes and Allen–Feldman diffusivities of our DFT code, with the cells pooled. A participation ratio is 1 where all atoms share a mode's energy equally.", "known_error": "They weren't checked against measurements. In four cells of various glasses, VASP's wavenumbers agreed within about 5 cm⁻¹ (root mean square). So small a cell describes the lowest band poorly, and overstates a localised mode's participation ratio.", "columns": ["per cent of the modes", "their mean diffusivity in mm²/s", "per cent of the conductivity at 300 K", "their mean participation ratio at Γ", "per cent of the infrared intensity at Γ, by the Born charges of cells 1, 3 and 6"], "by_wavenumber_per_cm": {"0 to 20": [0.7, 1.071, 5.4, 0.1, 0.3], "20 to 40": [4.9, 0.408, 14.6, 0.42, 1.2], "40 to 60": [8.9, 0.302, 19.6, 0.48, 2.7], "60 to 80": [10.6, 0.243, 18.9, 0.5, 4.2], "80 to 100": [10.8, 0.193, 15.0, 0.52, 4.6], "100 to 120": [8.5, 0.151, 9.2, 0.48, 5.7], "120 to 140": [5.2, 0.101, 3.7, 0.38, 4.2], "140 to 160": [4.1, 0.07, 2.0, 0.25, 6.5], "160 to 180": [4.9, 0.056, 1.9, 0.24, 5.6], "180 to 200": [5.7, 0.05, 1.9, 0.24, 9.0], "200 to 220": [6.7, 0.041, 1.8, 0.22, 10.8], "220 to 240": [8.1, 0.035, 1.9, 0.21, 13.1], "240 to 260": [9.1, 0.038, 2.3, 0.24, 15.1], "260 to 280": [7.5, 0.029, 1.4, 0.17, 11.1], "280 to 300": [3.8, 0.015, 0.4, 0.1, 5.1], "300 to 320": [0.6, 0.003, 0.0, 0.04, 0.7]}}, "dielectric_response": {"method": "Perturbation theory in r²SCAN+rVV10 by our DFT code, on one shifted k-point, with the ions' part from the harmonic modes at Γ. One soft mode can dominate that part in a cell, so these are medians over cells 1, 3 and 6.", "known_error": "These weren't checked against measurements, and defect levels in a quenched cell's gap can inflate them. In 99 chalcogenide cells the electronic constant was a median 6% above that of a method in VASP, and the static one 9%. In cells 1, 3 and 6, the program warned that the k-points may be too few for this response.", "electronic_dielectric_constant": 13.4, "static_dielectric_constant": 19.7, "mean_born_charges_e": {"As": -0.47, "Ge": 1.62, "Se": -1.91}}, "run_times": ["r²SCAN+rVV10 relaxation, perturbation theory with a field and Allen–Feldman sums in our DFT code, 3 runs (100 atoms): 1,002 to 1,251 s each on 16 vCPUs (AMD EPYC).", "r²SCAN+rVV10 relaxation, perturbation theory and Allen–Feldman sums in our DFT code, 3 runs (100 atoms): 778 to 814 s each on 16 vCPUs (AMD EPYC)."]}